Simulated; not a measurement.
{"formula": "C5H3NO3S", "space_group": "Pna2_1", "property": "spin–orbit splittings at the band edges", "method": {"name": "r²SCAN with spin–orbit coupling", "program": "dft", "known_error": "In our tests on 11 semiconductors with no atom heavier than tellurium, r²SCAN's split-off energies were typically 5% under the measured ones (in Carrier and Wei, arXiv:cond-mat/0403409), while its gaps are usually too narrow, and its spin splittings have had only one test against measurement (Sakano et al., arXiv:1205.3005)."}, "notes": ["The bands, and so the gap, were made self-consistent with spin–orbit coupling, with no atom moved.", "Coordinates of k are in the reciprocal axes of the conventional cell.", "The remaining notes are on the crystal's structure and ground state.", "In a crystal of molecules, the gap in r²SCAN+rVV10 was typically 35 to 45% narrower than by G₀W₀ in our tests."], "values": {"r²SCAN_gap_without_the_coupling_eV": 2.04, "r²SCAN_gap_with_the_coupling_eV": 2.04, "valence_top_at": "Γ", "conduction_bottom_at": "near k = (0, 0, 0.25)", "valence_spin_splitting_meV": 0, "valence_spin_splitting_coefficient_α_eV_Å": "under 0.05", "conduction_spin_splitting_meV": 0}, "structure": {"cell": {"a": 11.252, "b": 13.846, "c": 3.758}, "sites": [["C", "4a", 0.0349, 0.114, 0], ["C", "4a", 0.096, 0.2038, 0.08], ["C", "4a", 0.1591, 0.3698, 0.1177], ["C", "4a", 0.2044, 0.2133, 0.2512], ["C", "4a", 0.2415, 0.3095, 0.274], ["H", "4a", 0.0725, 0.0488, 0.1252], ["H", "4a", 0.1779, 0.8353, 0.8986], ["H", "4a", 0.2541, 0.152, 0.3513], ["O", "4a", 0.0518, 0.8903, 0.3046], ["O", "4a", 0.0983, 0.515, 0.8991], ["O", "4a", 0.2532, 0.511, 0.2449], ["N", "4a", 0.1706, 0.472, 0.0862], ["S", "4a", 0.0371, 0.3126, 0.946]], "relaxed_in": "r²SCAN+rVV10", "starting_structure": "a measured one from the Crystallography Open Database"}, "ground_state": {"method": "r²SCAN+rVV10", "program": "dft", "energy_above_hull_meV_per_atom": 523, "magnetic_order": "none"}, "notes_on_the_results": {"notes": ["Without the coupling, neither edge is a threefold level that lies clear of the other bands, so no split-off energy is given.", "Spins at the valence edge: the band's two branches lie within 1 meV of each other. Near Γ they have no splitting that is linear in k, or one with a coefficient under 0.05 eV Å.", "Spins at the conduction edge: the band's two branches lie within 1 meV of each other. The edge is a valley away from the k-points at which time reversal makes them meet, so it has no linear coefficient."]}, "run_times": {"this_property": ["r²SCAN single point (52 atoms, 20 k-points): 17 s on 4 vCPUs (AMD EPYC).", "r²SCAN single point (52 atoms, 84 k-points): 16 s on 16 vCPUs (AMD EPYC).", "r²SCAN single point with band energies, 3 runs (52 atoms, 20 k-points): from 10 s (bands at 14 k-points) to 36 s (bands at 65 k-points) on 16 vCPUs, summing to 58 s.", "r²SCAN+SOC single point with band energies (52 atoms, 20 k-points, with a search for the band edges over many further k-points): 89 s on 16 vCPUs (AMD EPYC).", "Together these used 45 vCPU-minutes."]}}